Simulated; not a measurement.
{"material": "amorphous Zn₅₉Sn₂₄In₁₇ oxide", "family": "amorphous oxide semiconductors", "design": {"base": "Zn", "second": "Sn", "second_percent": 24, "third": "In", "third_percent": 17, "fourth": null, "fourth_percent": 0}, "nominal_atomic_percent": {"In": 7.31, "O": 56.99, "Sn": 10.32, "Zn": 25.38}, "method": "One cell of this glass, which learned potentials quenched from the melt and DFT then relaxed. One cell's values scatter about the glass's. Springs kept the hot anions from pairing. So fast a quench leaves more disorder than a real glass has, and the composition may really crystallise or unmix. VASP then calculated the cells in r²SCAN+rVV10 at one k-point, without spin. A cell counts as relaxed if no force is over 0.15 eV/Å. A learned potential proposes how the ions follow a strain or a field, and directions in which it slides are pinned. That can leave one cell's modulus a fifth too high. The moduli are Voigt's averages, an upper bound. Neighbours are counted within 1.32 times the cation's usual distance to its three nearest anions, and their means are over the cations. The mean bond length averages each kind of bond's median. The formation energy is from the elements' crystals and molecules, whose runs had their own cutoff and k-meshes, with no correction. The electrons' responses are plain r²SCAN's. ε∞ is from our DFT code, by perturbation theory on a 3×3×3 mesh, with the cells as VASP had relaxed them. The ions' part of κ is VASP's, with Born charges from a finite field at one k-point. The spectrum is VASP's, of independent electrons on a 3×3×3 mesh, with the empty bands raised by HSE06's shift. Tauc's line is fitted where α is 30,000 to 200,000 per cm, and no gap is given where it ends well below the cells' lowest transitions. The index is at 633 nm, from our DFT code's ε∞, with that spectrum's dispersion.", "check_against_measurements": {"summary": "Against measurements on dense films and bulk glasses of oxides and oxynitrides, this method's mean error, and its root-mean-square error in a change, were: density 1% low and 5% (45 cases); Young's modulus 18% low and 21% (29 cases); index 1% high and 3% (34 cases); dielectric constant κ 3% low and 37% (76 cases); Tauc gap 13% low and 23% (31 cases, and 1 with no value). Over amorphous materials of all sorts, they were 1% high and 2% for 50 bond lengths, and 1% high and 13% for 53 coordination numbers. No formation energy or thermal conductivity was compared. Those cases had ε∞ from VASP's finite field at one k-point, so the index and κ with our DFT code's ε∞ haven't been compared with measurements.", "properties": {"density": {"bar": "met", "least_change_taken_as_resolved": "12%"}, "Young's modulus": {"bar": "missed, with an error in a change of 21% (23% among films), against a bar of 11% and 64% for predicting no change", "least_change_taken_as_resolved": "26%"}, "refractive index": {"bar": "missed, with an error in a change of 4.1% among films, against a bar of 3.5% and 19% for predicting no change", "least_change_taken_as_resolved": "7%"}, "dielectric constant κ": {"bar": "missed, with an error in a change of 37% (45% among films), against a bar of 15% and 90% for predicting no change", "least_change_taken_as_resolved": "57%"}, "mean bond length": {"bar": "missed, with an error in a change of 2.7% among films, against a bar of 2% and 22% for predicting no change", "least_change_taken_as_resolved": "4%"}, "mean coordination number": {"bar": "missed, with an error in a change of 13% (15% among films), against a bar of 10% and 69% for predicting no change", "least_change_taken_as_resolved": "17%"}}}, "atoms_in_the_cell": {"In": 6, "O": 57, "Sn": 11, "Zn": 26}, "density_g_per_cm3": 6.299, "youngs_modulus_gpa": 114.865, "mean_coordination": 5.0, "mean_bond_length_angstrom": 2.045, "formation_energy_ev_per_atom": -1.66, "static_dielectric_constant": 15.281, "refractive_index": 2.177, "bulk_modulus_gpa": 116.034, "shear_modulus_gpa": 43.02, "electronic_dielectric_constant": 4.424, "hse06_gap_between_levels_at_gamma_ev": 2.048, "failures": [], "structure_from_the_learned_potential": {"cubic_cell_side_angstrom": 10.713, "positions_angstrom": {"In": [[3.023, 4.013, 3.458], [2.436, 9.727, 0.634], [8.486, 8.415, 1.962], [4.57, 2.197, 9.687], [0.45, 8.242, 3.963], [5.966, 5.891, 2.243]], "O": [[4.454, 9.329, 0.268], [9.493, 7.935, 8.368], [2.937, 1.121, 10.486], [4.169, 0.454, 5.389], [10.292, 6.543, 5.285], [9.448, 1.078, 4.85], [8.864, 0.218, 9.513], [7.863, 5.272, 2.907], [9.49, 9.595, 3.383], [1.014, 10.021, 9.896], [7.917, 4.631, 5.646], [9.979, 7.043, 2.734], [6.873, 10.344, 4.283], [8.229, 3.076, 0.565], [5.126, 4.224, 3.397], [10.264, 2.006, 2.186], [4.181, 6.486, 9.263], [2.284, 2.038, 4.228], [9.012, 5.041, 9.402], [2.736, 4.176, 5.637], [2.45, 3.785, 1.497], [6.532, 8.022, 2.426], [2.004, 9.51, 4.604], [6.837, 6.132, 0.232], [2.017, 5.938, 3.887], [5.103, 5.712, 6.37], [3.292, 1.432, 7.781], [1.884, 0.363, 2.098], [7.654, 10.391, 1.498], [4.845, 1.194, 2.803], [6.926, 8.49, 9.717], [0.681, 2.582, 9.852], [4.342, 9.421, 2.987], [6.011, 3.44, 8.752], [8.499, 2.617, 7.365], [0.566, 0.759, 7.323], [1.537, 5.939, 10.294], [3.178, 3.92, 9.148], [4.147, 6.472, 1.3], [1.638, 8.032, 1.791], [5.554, 2.618, 5.854], [4.645, 6.976, 4.06], [10.42, 9.047, 5.893], [5.1, 3.917, 0.533], [10.364, 4.679, 1.277], [5.277, 8.74, 6.342], [10.362, 3.765, 4.312], [5.733, 0.531, 8.325], [7.592, 7.866, 5.139], [7.545, 2.384, 3.185], [7.998, 10.529, 6.964], [0.118, 4.506, 7.269], [5.948, 1.312, 0.374], [7.131, 6.087, 8.036], [9.568, 7.779, 0.247], [2.755, 9.347, 7.766], [1.87, 6.731, 6.721]], "Sn": [[3.106, 0.245, 3.672], [4.367, 10.358, 7.189], [5.606, 10.385, 1.536], [3.373, 5.041, 0.102], [5.785, 8.615, 4.304], [1.635, 1.015, 8.955], [8.186, 6.894, 9.544], [0.33, 6.542, 1.087], [9.042, 3.692, 2.456], [8.661, 9.838, 5.275], [0.86, 5.029, 5.48]], "Zn": [[1.345, 4.3, 8.687], [7.263, 9.985, 8.647], [6.017, 4.414, 5.203], [0.366, 1.862, 4.038], [9.894, 3.653, 10.333], [3.514, 2.433, 6.085], [8.549, 6.142, 4.531], [10.642, 7.384, 7.016], [2.933, 7.412, 8.161], [3.221, 7.386, 2.777], [8.78, 0.759, 2.851], [6.935, 4.245, 10.317], [3.469, 6.261, 5.536], [6.461, 7.191, 6.704], [7.925, 1.197, 0.126], [1.348, 9.947, 6.403], [8.771, 2.858, 5.4], [6.028, 1.368, 4.476], [1.437, 2.122, 1.133], [5.314, 7.597, 10.447], [5.211, 5.115, 8.187], [9.985, 9.334, 9.614], [5.784, 2.789, 2.021], [8.679, 4.611, 7.516], [6.643, 2.132, 7.411], [9.417, 0.993, 7.738]]}}, "structure_relaxed_by_dft": {"cubic_cell_side_angstrom": 10.669, "positions_angstrom": {"In": [[3.013, 4.013, 3.436], [2.421, 9.686, 0.628], [8.46, 8.375, 1.949], [4.555, 2.176, 9.645], [0.466, 8.168, 3.96], [5.927, 5.868, 2.241]], "O": [[4.433, 9.288, 0.239], [9.414, 7.926, 8.321], [2.929, 1.115, 10.458], [4.167, 0.441, 5.36], [10.238, 6.515, 5.277], [9.413, 1.074, 4.836], [8.837, 0.242, 9.463], [7.818, 5.25, 2.881], [9.48, 9.543, 3.366], [1.003, 9.988, 9.849], [7.877, 4.619, 5.618], [9.926, 6.99, 2.727], [6.85, 10.308, 4.248], [8.185, 3.073, 0.571], [5.104, 4.199, 3.381], [10.217, 1.99, 2.171], [4.172, 6.452, 9.24], [2.281, 2.035, 4.208], [9.016, 5.047, 9.365], [2.723, 4.173, 5.602], [2.422, 3.787, 1.489], [6.493, 8.015, 2.39], [2.023, 9.438, 4.59], [6.817, 6.106, 0.248], [1.989, 5.958, 3.86], [5.063, 5.692, 6.355], [3.28, 1.424, 7.746], [1.847, 0.351, 2.098], [7.643, 10.344, 1.478], [4.817, 1.17, 2.781], [6.917, 8.478, 9.732], [0.685, 2.582, 9.815], [4.303, 9.36, 2.96], [5.998, 3.412, 8.719], [8.466, 2.616, 7.344], [0.581, 0.775, 7.273], [1.528, 5.913, 10.216], [3.176, 3.9, 9.089], [4.114, 6.449, 1.301], [1.617, 8.003, 1.769], [5.526, 2.61, 5.839], [4.652, 6.928, 4.037], [10.382, 9.009, 5.874], [5.071, 3.903, 0.538], [10.335, 4.646, 1.273], [5.259, 8.7, 6.315], [10.31, 3.746, 4.286], [5.701, 0.521, 8.315], [7.562, 7.833, 5.107], [7.505, 2.367, 3.176], [7.946, 10.494, 6.927], [0.104, 4.455, 7.234], [5.924, 1.303, 0.372], [7.09, 6.058, 8.021], [9.547, 7.743, 0.239], [2.748, 9.293, 7.763], [1.85, 6.7, 6.708]], "Sn": [[3.091, 0.24, 3.654], [4.349, 10.308, 7.162], [5.598, 10.319, 1.514], [3.358, 5.018, 0.096], [5.761, 8.585, 4.284], [1.63, 1.023, 8.92], [8.152, 6.871, 9.515], [0.334, 6.505, 1.08], [9.005, 3.678, 2.451], [8.634, 9.796, 5.246], [0.846, 5.002, 5.462]], "Zn": [[1.327, 4.318, 8.664], [7.235, 9.934, 8.611], [5.985, 4.407, 5.186], [0.373, 1.84, 4.026], [9.846, 3.625, 10.282], [3.498, 2.431, 6.06], [8.515, 6.121, 4.491], [10.589, 7.352, 7.009], [2.912, 7.366, 8.156], [3.219, 7.399, 2.764], [8.749, 0.737, 2.83], [6.906, 4.231, 10.27], [3.443, 6.265, 5.51], [6.428, 7.148, 6.678], [7.893, 1.2, 0.116], [1.352, 9.897, 6.382], [8.73, 2.847, 5.385], [6.011, 1.381, 4.448], [1.419, 2.114, 1.135], [5.303, 7.555, 10.419], [5.159, 5.065, 8.153], [9.937, 9.307, 9.577], [5.768, 2.764, 2.007], [8.631, 4.605, 7.488], [6.624, 2.099, 7.38], [9.391, 0.994, 7.691]]}}, "run_times": ["r²SCAN response to a field in our DFT code, 4 runs (100 to 102 atoms): 27 to 30 s each on one H100."]}